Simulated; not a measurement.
{"formula": "RbCu2TaTe4", "space_group": "Ama2", "property": "Bader charges", "method": {"name": "r²SCAN+rVV10, with Bader's analysis of the density", "program": "our DFT code", "known_error": "In our tests on over 100 crystals, our DFT code's and VASP's mean charges of an element differed by 0.01 e in the median, and by about 0.3 e at most, in perchlorates, where our DFT code's match a calculation with all the electrons."}, "notes": ["Sites are numbered by element in the order of the structure's list, and are given only where an element's atoms differ by 0.05 e or more.", "A Bader charge is not an oxidation state: in a salt it's usually smaller, and in an alloy it also counts how the atoms share the space.", "Our own script averages the atoms' charges, and gives any maximum of the density on a bond between two like atoms of a non-metal or metalloid to those atoms.", "The values leave out spin–orbit coupling.", "The remaining notes are on the crystal's structure and ground state.", "r²SCAN+rVV10 puts Cu's and Ag's filled d levels too high, so such a compound's gap is typically 0.6 to 1.1 eV too narrow, and can close."], "structure": {"cell": {"a": 8.153, "b": 20.351, "c": 5.95}, "sites": [["Rb", "4b", 0.25, 0.186, 0], ["Cu", "4a", 0, 0, 0.2538], ["Cu", "4b", 0.25, 0.396, 0.2438], ["Ta", "4b", 0.25, 0.3957, 0.7435], ["Te", "4b", 0.25, 0.2907, 0.491], ["Te", "4b", 0.25, 0.5018, 0.4845], ["Te", "8c", 0.0123, 0.1052, 0.4985]], "relaxed_in": "r²SCAN+rVV10", "starting_structure": "a calculated one from the Materials Project"}, "values": {"mean_charges_e": {"Rb": 0.83, "Cu": 0.13, "Ta": 1.4, "Te": -0.62}, "charges_of_unlike_sites_e": {"Te1": -0.8, "Te2": -0.49, "Te3": -0.6}, "mean_basin_volumes_Å3": {"Rb": 30.2, "Cu": 15.9, "Ta": 17.2, "Te": 41.9}}, "ground_state": {"method": "r²SCAN+rVV10", "program": "our DFT code", "energy_above_hull_meV_per_atom": 0, "magnetic_order": "none"}, "run_times": {"this_property": ["Our DFT code, r²SCAN+rVV10 single point with Bader charges (16 atoms, 80 k-points): 35 s on 16 vCPUs (AMD EPYC)."]}}